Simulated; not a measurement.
{"formula": "Ca2NiIrSn4", "space_group": "Amm2", "property": "Mössbauer parameters", "of": {"nucleus": "119Sn"}, "method": {"name": "r²SCAN", "program": "dft", "known_error": "In our tests its isomer shifts missed 27 measured ones by 0.12 mm/s on average, and its splittings were typically a quarter off, and too large for tin(II)."}, "notes": ["The parameters are for atoms at rest. Velocities are for the γ ray of 23.87 keV. The splitting has the sign of eQVzz, for the excited level's tabulated quadrupole moment Q of −132 mb (Stone, IAEA, INDC(NDS)-0833, 2021). A site's number counts its element's sites in the structure's order.", "The isomer shift is against CaSnO₃ or SnO₂, from the density at the nucleus by a straight line that is fitted to the measured shifts of 27 sites. How well it ranks similar crystals hasn't been tested.", "Spin–orbit coupling is left out, which can move the gradients at and beside Ir and Sn. In our tests it moved some heavy elements' by next to nothing, and Bi's in Bi₂Se₃ by over half."], "values": {"sites": {"Sn1": {"isomer_shift_mm_per_s": 1.9, "quadrupole_splitting_mm_per_s": -0.94, "Vzz_1e21_V_per_m2": 11.0, "asymmetry": 0.45, "Vzz_axis": "at 69° to its shortest bond (to Ni)"}, "Sn2": {"isomer_shift_mm_per_s": 1.88, "quadrupole_splitting_mm_per_s": -1.39, "Vzz_1e21_V_per_m2": 16.7, "asymmetry": 0.21, "Vzz_axis": "along c"}}, "mean_isomer_shift_mm_per_s": 1.89}, "structure": {"cell": {"a": 7.447, "b": 4.292, "c": 10.977}, "sites": [["Ca", "2a", 0, 0, 0], ["Ca", "2b", 0.5, 0, 0.1293], ["Ni", "2a", 0, 0, 0.2739], ["Ir", "2b", 0.5, 0, 0.8534], ["Sn", "4c", 0.1985, 0, 0.7086], ["Sn", "4c", 0.2913, 0, 0.4141]], "relaxed_in": "r²SCAN", "starting_structure": "a calculated one from the Open Quantum Materials Database"}, "ground_state": {"method": "r²SCAN", "program": "dft", "energy_above_hull_meV_per_atom": 11, "magnetic_order": "none"}, "notes_on_the_results": {"notes": ["By Löwdin's projections, Sn1's valence shell holds 1.43 s and 2.89 p electrons, of which the p orbital along the axis of Vzz holds 0.88 electrons, and the two across it 1.00 each on average; Sn2's valence shell holds 1.42 s and 2.82 p electrons, of which the p orbital along the axis of Vzz holds 0.83 electrons, and the two across it 1.00 each on average. These counts move charge from anions to cations, so they compare only between sites with like neighbours, and to about 0.03 electron. In our tests an imbalance of under 0.2 electron followed the gradient poorly. In a few test crystals an s electron was worth about +3.6 mm/s of shift, and a p electron −0.4."]}, "run_times": {"this_property": ["r²SCAN single point with electric field gradients, 2 runs (8 atoms): 20 s (1,080 k-points) and 39 s (2,240 k-points) on 16 vCPUs (AMD EPYC).", "r²SCAN single point (8 atoms, 540 k-points): 65 s on 4 vCPUs (AMD EPYC).", "Together these used 20 vCPU-minutes."]}}